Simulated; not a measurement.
{"formula": "Ba(O2)F3", "space_group": "P-1", "property": "band gap and magnetic moments under pressure", "method": {"name": "r²SCAN+rVV10, from cells of slightly less and more volume with the shape and atoms relaxed, at 0 K", "program": "dft", "known_error": "In our tests of r²SCAN on nine mostly stiff crystals without moments, the gap's dE/d ln V was on average 1.0 eV from the measured one and its dE/dP 7 meV per GPa, though a soft crystal's error per GPa can be many times that, and those tests say nothing of a magnet's slopes."}, "notes": ["The remaining notes are on the crystal's structure and ground state.", "Where the moments lie on non-metals, the gap in r²SCAN+rVV10 can be far narrower than a hybrid functional's.", "r²SCAN+rVV10 can choose the wrong magnetic order, or give one to a crystal that really has none."], "values": {"gap_slope_with_pressure_meV_per_GPa": null, "gap_slope_with_log_volume_eV": null, "least_direct_gap_slope_with_log_volume_eV": null, "log_moment_slope_with_log_volume": null, "hydrostatic_bulk_modulus_GPa": null}, "structure": {"cell": {"a": 4.084, "b": 6.411, "c": 7.7, "alpha": 89.3, "beta": 97.71, "gamma": 90.39}, "sites": [["Ba", "2i", 0.2233, 0.2492, 0.3898], ["O", "2i", 0.1256, 0.2523, 0.9365], ["O", "2i", 0.287, 0.302, 0.8294], ["F", "2i", 0.2298, 0.6477, 0.4196], ["F", "2i", 0.2982, 0.0037, 0.6754], ["F", "2i", 0.3312, 0.5888, 0.828]], "relaxed_in": "r²SCAN+rVV10", "starting_structure": "a calculated one from the Alexandria database"}, "ground_state": {"method": "r²SCAN+rVV10", "program": "dft", "energy_above_hull_meV_per_atom": 60, "band_gap_eV": 1.36, "magnetic_order": "antiferromagnetic"}, "notes_on_the_results": {"notes": ["Under pressure the structure rearranges, with atoms moving by up to 0.13 Å, so the numbers that follow may be far off, and don't count as results. With 2% less and more volume (steps of 0.02 in ln V), and the shape and atoms relaxed, in the same magnetic order, the pressure changes by +0.26 and −0.22 GPa, which is a bulk modulus of 12.2 GPa. Each 1% of volume changes a by 0.05%, b by 0.16% and c by 0.82%, and the angles too. The r²SCAN+rVV10 gap changes by −28 meV when squeezed and by −31 meV when stretched. Those make no single slope. The squeezed side alone gives a dE/d ln V of 1.39 eV and the stretched side −1.54, and neither counts as a result. The least direct gap changes by −25 meV when squeezed and by −36 meV when stretched. Those make no single slope. The squeezed side alone gives a dE/d ln V of 1.26 eV and the stretched side −1.81, and neither counts as a result. The integral of the spin density's size, which is 0.23 μB per atom, changes by +0.09% when squeezed and by +0.14% when stretched, so d ln m/d ln V is 0.01."]}, "run_times": {"this_property": ["r²SCAN+rVV10 relaxation in a fixed cell, 11 runs (24 atoms, 96 k-points, spin-polarised): from 66 s (5 steps) to 1.9 min (9 steps) on 16 vCPUs, summing to 16 min.", "r²SCAN+rVV10 single point with band energies, 3 runs (24 atoms, 96 k-points, spin-polarised): from 35 s (bands at 79 k-points) to 35 s (bands at 47 k-points) on 16 vCPUs (AMD EPYC), summing to 1.8 min.", "Together these used 4.8 vCPU-hours."]}}